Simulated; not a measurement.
{"formula": "Ba2SiTe4", "space_group": "P2_1/m", "property": "surface energy and band edges", "of": {"face": "(1 0 -1)", "termination": "Ba, with Te at 0.34 Å beneath it as cut"}, "method": {"name": "r²SCAN+rVV10 on a slab, with HSE06 for the band edges that are marked so", "program": "dft", "known_error": "In our tests on ten faces, ionisation energies were on average 0.4 eV off in HSE06 and 0.8 in r²SCAN, and up to 1.1 and 1.7 too low (MgO), and seven faces' affinities 0.3 and 0.4 eV off on average, and up to 0.9 and 1.2; the surface energy is untested."}, "notes": ["The slab is bare and stoichiometric. A learned potential (PET-OMat) chose its cut and starting positions, from which r²SCAN+rVV10 relaxed it, with its middle held. A reconstruction may have been missed.", "The remaining notes are on the crystal's structure and ground state.", "The gap in r²SCAN+rVV10 is typically 20 to 30% too narrow, by our tests.", "With spin–orbit coupling a gap in r²SCAN+rVV10 is usually too narrow, so it needn't be nearer the real one than the gap without."], "caution": "The crystal's structure or ground state is in some doubt; see the notes after the results.", "structure": {"cell": {"a": 7.491, "b": 7.601, "c": 9.634, "beta": 108.84}, "sites": [["Ba", "2e", 0.2176, 0.25, 0.0497], ["Ba", "2e", 0.2785, 0.25, 0.575], ["Si", "2e", 0.7911, 0.25, 0.2077], ["Te", "2e", 0.5924, 0.25, 0.3738], ["Te", "2e", 0.6257, 0.25, 0.9354], ["Te", "4f", 0.0093, 0.5076, 0.2702]], "relaxed_in": "r²SCAN+rVV10", "starting_structure": "a calculated one from the Materials Project", "slab": {"atoms": 42, "thickness_A": 20.3, "surface_cell": {"a": 7.6, "b": 10.11, "gamma": 90.0}}}, "values": {"surface_energy_J_per_m2": 0.3, "ionisation_energy_eV": 4.16, "electron_affinity_eV": 2.75, "ionisation_energy_hse06_eV": 4.36, "electron_affinity_hse06_eV": 2.59, "gap_at_face_eV": 1.41, "tensile_surface_stress_averaged_over_directions_N_per_m": 0.1, "outer_atoms_move_out_from_slab_middle_A": {"Ba": -0.34}}, "ground_state": {"method": "r²SCAN+rVV10", "program": "dft", "energy_above_hull_meV_per_atom": 3, "magnetic_order": "none"}, "notes_on_the_results": {"notes": ["The cut breaks 7.8 Ba–Te (3.50 to 3.59 Å) bonds per nm², besides 2.6 Ba–Te (4.21 Å) contacts, for the two new faces together.", "The values leave out spin–orbit coupling, which takes the crystal's gap from 1.41 to 1.27 eV, and can move both band edges.", "The remaining notes are on the crystal's structure and ground state.", "Learned potentials relaxed some other structures of this formula and put them higher, and DFT didn't calculate them, so one may still be lower."]}, "run_times": {"this_property": ["The learned potential PET-OMat, first guess at the structure, which DFT may not use (14 atoms): 15 s on 4 vCPUs (AMD EPYC).", "The learned potential PET-OMat, screening and relaxations of candidate slabs, 3 runs (at most 128 atoms): from 49 s (1 face) to 6.0 min (13 faces) on 16 vCPUs (AMD EPYC), summing to 8.2 min.", "r²SCAN+rVV10 relaxation in a fixed cell, 6 runs (cell with vacuum): from 23 s (28 atoms, 6 k-points, 5 steps) to 52 s (42 atoms, 6 k-points, 5 steps) on 16 vCPUs (AMD EPYC), summing to 3.4 min.", "r²SCAN+rVV10 single point, 7 runs (cell with vacuum): from 12 s (28 atoms, 6 k-points) to 26 s (42 atoms, 9 k-points) on 16 vCPUs (AMD EPYC), summing to 2.3 min.", "r²SCAN+rVV10 single point, 5 runs: from 11 s (14 atoms, 3×3×3 k-mesh) to 32 s (28 atoms, 4 k-points, cell with vacuum) on 4 vCPUs (AMD EPYC), summing to 1.7 min.", "r²SCAN+rVV10 single point with band energies, 3 runs (42 atoms, cell with vacuum): from 60 s (6 k-points, bands at 14 k-points) to 69 s (9 k-points, bands at 16 k-points) on 16 vCPUs (AMD EPYC), summing to 3.3 min.", "r²SCAN+rVV10 single point with band energies, 2 runs (14 atoms, bands at 1 k-point): 13 s (18 k-points) and 15 s (30 k-points) on 4 vCPUs (AMD EPYC).", "HSE06 single point with band energies (14 atoms, 30 k-points, bands at 1 k-point): 24 s on 32 vCPUs (AMD EPYC).", "HSE06 single point, 3 runs (28 atoms, 4 k-points, cell with vacuum): 16 to 25 min each on 16 vCPUs (AMD EPYC), summing to 59 min.", "Together these used 21 vCPU-hours.", "These runs were for 3 cuts of its faces together."]}}